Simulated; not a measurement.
{"formula": "Sc5Co4Pt", "space_group": "P4/mmm", "property": "electric field gradients and quadrupole couplings", "method": {"name": "r²SCAN", "program": "dft", "known_error": "These runs use the DFT code's usual PAW data, as the ground state did."}, "notes": ["The gradients are for atoms at rest. Vzz is the tensor's principal value of largest size. A coupling is the size of eQVzz/h, for the isotope's tabulated quadrupole moment Q (Stone, IAEA, INDC(NDS)-0833, 2021). A site's number counts its element's sites in the structure's order.", "Spin–orbit coupling is left out, which can move the gradients at and beside Pt. In our tests it moved some heavy elements' by next to nothing, and Bi's in Bi₂Se₃ by over half.", "We haven't compared a gradient at Pt with measurement, so the known error doesn't cover it.", "The gradients are those of the magnetic state, whose order, uneven filling of the orbitals or slight distortion can give a site a gradient or an asymmetry that the structure's symmetry forbids. Where it makes a site's atoms differ, the largest is given. An NQR line leaves out the hyperfine field of that order, which would split it.", "The remaining notes are on the crystal's structure and ground state.", "r²SCAN puts the magnetic metals Cr, Fe and Co too low in energy beside many of their compounds, so one that has been made can seem unstable, most of all where that element is among its competing phases.", "r²SCAN can give a metal moments that are too large, or that the real one lacks, and can choose the wrong order."], "caution": "Some of these results are doubtful; see the notes after them.", "structure": {"cell": {"a": 3.178, "c": 15.821}, "sites": [["Sc", "1a", 0, 0, 0], ["Sc", "2g", 0, 0, 0.1966], ["Sc", "2g", 0, 0, 0.3929], ["Co", "2h", 0.5, 0.5, 0.0993], ["Co", "2h", 0.5, 0.5, 0.2987], ["Pt", "1d", 0.5, 0.5, 0.5]], "relaxed_in": "r²SCAN", "starting_structure": "a calculated one from the Alexandria database"}, "values": {"sites": {"Sc1": {"Vzz_1e21_V_per_m2": 0.08, "asymmetry": 0.0, "isotope": "45Sc", "quadrupole_coupling_size_MHz": 0.414, "highest_NQR_line_MHz": 0.089}, "Sc2": {"Vzz_1e21_V_per_m2": null}, "Sc3": {"Vzz_1e21_V_per_m2": 0.46, "asymmetry": 0.0, "isotope": "45Sc", "quadrupole_coupling_size_MHz": 2.44, "highest_NQR_line_MHz": 0.523}, "Co1": {"Vzz_1e21_V_per_m2": -0.25, "asymmetry": 0.0, "isotope": "59Co", "quadrupole_coupling_size_MHz": 2.5, "highest_NQR_line_MHz": 0.536}, "Co2": {"Vzz_1e21_V_per_m2": 0.7, "asymmetry": 0.0, "isotope": "59Co", "quadrupole_coupling_size_MHz": 7.09, "highest_NQR_line_MHz": 1.52}, "Pt": {"Vzz_1e21_V_per_m2": -12.3, "asymmetry": 0.0, "Vzz_axis": "along c"}}}, "ground_state": {"method": "r²SCAN", "program": "dft", "energy_above_hull_meV_per_atom": 19, "magnetic_order": "ferromagnetic"}, "notes_on_the_results": {"notes": ["In 10²¹ V/m², Vzz comes out as +0.05 (asymmetry 0.00) at Sc2. That isn't given as a value, since it changes much with the k-points.", "By Löwdin's projections in the DFT code, Pt's d orbitals hold 9.05 electrons, and dxy + dx²−y² − (dxz + dyz)/2 − dz² is +0.05, with z along the axis of Vzz. These counts move charge from anions to cations, so they compare only between sites with like neighbours, and to about 0.03 electron. A positive imbalance makes Vzz more positive, but uneven p orbitals, which aren't counted, often outweigh it.", "The gradient at Pt is what is left of large parts that cancel.", "At Sc1, Sc3, Co1 and Co2, a coarser mesh of k-points may change the gradient by up to a quarter, or by 0.04 × 10²¹ V/m² where it is small."]}, "run_times": {"this_property": ["r²SCAN single point with electric field gradients (10 atoms, 2,592 k-points, spin-polarised): 2.9 min on 16 vCPUs (Intel Xeon).", "r²SCAN single point with electric field gradients on a coarser k-mesh as a check (10 atoms, 1,176 k-points, spin-polarised): 4.2 min on 4 vCPUs (Intel Xeon).", "r²SCAN single point (10 atoms, 576 k-points, spin-polarised): 41 s on 16 vCPUs (AMD EPYC).", "Together these used 74 vCPU-minutes."]}}